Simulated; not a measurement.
{"formula": "Na2LaIrH8", "space_group": "P-3m1", "property": "effective masses", "method": {"name": "r²SCAN without spin–orbit coupling or phonons, as the bare bands' conductivity masses, averaged over each edge's carriers at 300 K", "program": "The DFT code and BoltzTraP2 26.3.1", "known_error": "We have no test on the edges of a gap that may lie between d levels, whose masses depend strongly on the functional."}, "notes": ["A carrier's mass is the harmonic mean over directions.", "The distance to the next band is the least at one k-point, among the states within 0.1 eV of the edge.", "Spin–orbit coupling on its heavy atoms can change the masses markedly.", "Values are capped at 50 mₑ. A heavier mass is only rough, and the interpolation's noise can make it far too light.", "The remaining notes are on the crystal's structure and ground state.", "The gap in r²SCAN is typically 20 to 30% too narrow, by our tests."], "values": {"electron_mass_mₑ": 0.92, "electron_masses_by_direction_mₑ": {"in the ab plane": 1.3, "along c": 0.57}, "electron_density_of_states_mass_mₑ": 2.0, "effective_density_of_conduction_states_at_300_K_per_cm3": 7.1e+19, "conduction_bottom_at": "M", "distance_to_the_next_conduction_band_eV": 0.27, "hole_mass_mₑ": 0.54, "hole_masses_by_direction_mₑ": {"in the ab plane": 0.36, "along c": "over 50"}, "hole_density_of_states_mass_mₑ": 1.5, "effective_density_of_valence_states_at_300_K_per_cm3": 4.4e+19, "valence_top_at": "A", "distance_to_the_next_valence_band_eV": 1.22}, "structure": {"cell": {"a": 4.851, "c": 6.417}, "sites": [["Na", "2d", "1/3", "2/3", 0.3716], ["La", "1a", 0, 0, 0], ["Ir", "1b", 0, 0, 0.5], ["H", "2d", "1/3", "2/3", 0.0231], ["H", "6i", 0.1575, 0.8425, 0.6576]], "relaxed_in": "r²SCAN", "starting_structure": "a calculated one from the Alexandria database"}, "ground_state": {"method": "r²SCAN", "program": "dft", "energy_above_hull_meV_per_atom": 54, "magnetic_order": "none"}, "notes_on_the_results": {"notes": ["Holes, whose edge lies at A: 0.36 mₑ in the ab plane and 220 along c, with a harmonic mean of 0.54. Their density-of-states mass, with all bands and valleys, is 1.46 mₑ. At the edge's own wavevector, the next band lies 1.40 eV lower. Among the states within 0.1 eV of the edge, that vertical distance falls to about 1.22 eV."]}, "run_times": {"this_property": ["r²SCAN single point with band energies (12 atoms, 100 k-points, bands at 60 k-points): 12 s on 4 vCPUs (Intel Xeon).", "r²SCAN single point with band energies, 4 runs (12 atoms, 100 k-points): from 3 s (bands at 161 k-points) to 14 s (bands at 320 k-points) on 16 vCPUs (Intel Xeon), summing to 25 s.", "BoltzTraP2, band interpolation and Boltzmann transport (12 atoms, 6 bands, 430 irreducible k-points): 9 s on 4 vCPUs (Intel Xeon).", "Together these used 8.1 vCPU-minutes."]}}